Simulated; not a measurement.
{"formula": "La6CS5", "space_group": "C2/m", "property": "electric field gradients and quadrupole couplings", "method": {"name": "r²SCAN", "program": "dft", "known_error": "In our tests on 74 crystals, 83 quadrupole couplings of various elements lay typically 10% from the measured ones, and within 25% four times in five, though small ones can be far off."}, "notes": ["The gradients are for atoms at rest. Vzz is the tensor's principal value of largest size. A coupling is the size of eQVzz/h, for the isotope's tabulated quadrupole moment Q (Stone, IAEA, INDC(NDS)-0833, 2021). A site's number counts its element's sites in the structure's order."], "caution": "Some of these results are doubtful; see the notes after them.", "structure": {"cell": {"a": 7.158, "b": 12.385, "c": 7.167, "beta": 109.45}, "sites": [["La", "4i", 0.2326, 0, 0.7657], ["La", "8j", 0.2335, 0.1558, 0.2339], ["C", "2a", 0, 0, 0], ["S", "2d", 0, 0.5, 0.5], ["S", "4g", 0, 0.3335, 0], ["S", "4h", 0, 0.1712, 0.5]], "relaxed_in": "r²SCAN", "starting_structure": "a calculated one from the Alexandria database"}, "values": {"sites": {"La1": {"Vzz_1e21_V_per_m2": -4.33, "asymmetry": 0.16, "Vzz_axis": "towards a neighbouring C", "isotope": "139La", "quadrupole_coupling_size_MHz": 21.6, "highest_NQR_line_MHz": 4.61}, "La2": {"Vzz_1e21_V_per_m2": -4.46, "asymmetry": 0.08, "Vzz_axis": "towards a neighbouring C", "isotope": "139La", "quadrupole_coupling_size_MHz": 22.2, "highest_NQR_line_MHz": 4.76}, "C": {"Vzz_1e21_V_per_m2": 0.02}, "S1": {"Vzz_1e21_V_per_m2": 1.88, "asymmetry": 0.27, "isotope": "33S", "quadrupole_coupling_size_MHz": 3.15, "highest_NQR_line_MHz": 1.59}, "S2": {"Vzz_1e21_V_per_m2": null}, "S3": {"Vzz_1e21_V_per_m2": -0.93, "asymmetry": 0.2, "isotope": "33S", "quadrupole_coupling_size_MHz": 1.56, "highest_NQR_line_MHz": 0.784}}}, "ground_state": {"method": "r²SCAN", "program": "dft", "energy_above_hull_meV_per_atom": 0, "magnetic_order": "none"}, "notes_on_the_results": {"notes": ["In 10²¹ V/m², Vzz comes out as −0.1 (asymmetry 0.12) at S2. That isn't given as a value, since it changes much with the k-points.", "At C, S1 and S3, a coarser mesh of k-points may change the gradient by up to a quarter, or by 0.04 × 10²¹ V/m² where it is small.", "At C the asymmetry comes out as 0.11. Only Vzz is given as a value, and it shows only that the gradient is near zero, since in a metal so small a one may be mostly the k-mesh's noise."]}, "run_times": {"this_property": ["r²SCAN single point with electric field gradients, 2 runs (12 atoms): 13 s (288 k-points) and 19 s (648 k-points) on 16 vCPUs (AMD EPYC)."]}}